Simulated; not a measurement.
{"formula": "HfAs2O7", "space_group": "P2_1/c", "property": "point defect", "of": {"defect": "Si on As's site", "site": ["As", "4e", 0.2828, 0.6865, 0.5653]}, "method": {"name": "HSE06 supercell at one k-point, with the atoms held where r²SCAN left them after a search in PBEsol, and corrected for its size", "program": "VASP 6.6.1, with our DFT code for the band gap and the permittivities, and pydefect 0.10.1 for the correction", "known_error": "Only two deep acceptors' levels were checked, which were 0.06 and 0.13 eV deeper than measured; it binds localised holes less deeply than our study in r²SCAN, by up to 2 eV in the widest gaps."}, "notes": ["Charges from +1 to −1 were calculated, in a supercell of 80 atoms whose images lie 10.2 Å apart. There, at one mean-value k-point, away from Γ, VASP relaxed twelve defect structures with PBEsol, and then, with r²SCAN, the best at each charge that the defect held. A relaxation stops, often at its first step in the second functional, once it is predicted to gain under 4 meV more in the first or 8 meV in the second, and that gain is counted. One that runs out of steps may have up to 50 meV left. The size correction (after Kumagai and Oba) uses a static permittivity of 8.0 to 8.5 by axis. Of two sites it is on the one that is lowest at a charge of −1, by 0.01 eV in PBEsol. Its other charges were started only there, and on another site its levels may differ.", "VASP then ran HSE06 on three of the defect's structures and on the perfect cell, with the atoms held. Those are the states that were stable in r²SCAN or might become so, and the hybrid hasn't tested any other charge. The valence-band top is the perfect cell's highest level, moved by r²SCAN's step from its k-point to the true top, and the gap of 6.2 eV is HSE06's by our DFT code. These values leave out spin–orbit coupling, which hardly changes the ground state's gap.", "This Si has no valence electron left to give once the defect's charge is −1, so at +1 the further holes are on the host's atoms. Only the nearest neighbours are listed, so longer bonds may be left out.", "The remaining notes are on the crystal's structure and ground state.", "The gap in r²SCAN is typically 20 to 30% too narrow, by our tests."], "caution": "Some of these results are doubtful; see the notes after them.", "values": {"host_band_gap_eV": 6.24, "stable_charges": [1, 0, -1], "further_charges_may_be_stable": true, "transition_levels": [{"charges": "+1/0", "above_valence_band_eV": 0.42, "below_conduction_band_eV": 5.83}, {"charges": "0/-1", "above_valence_band_eV": 1.33, "below_conduction_band_eV": 4.92}]}, "structure": {"cell": {"a": 5.423, "b": 13.27, "c": 10.186, "beta": 121.48}, "sites": [["Hf", "4e", 0.1314, 0.1531, 0.345], ["As", "4e", 0.2828, 0.6865, 0.5653], ["As", "4e", 0.3901, 0.0204, 0.69], ["O", "4e", 0.0191, 0.6768, 0.3828], ["O", "4e", 0.1395, 0.5282, 0.2186], ["O", "4e", 0.1822, 0.7457, 0.1666], ["O", "4e", 0.2676, 0.1197, 0.5729], ["O", "4e", 0.3294, 0.5623, 0.6314], ["O", "4e", 0.4036, 0.2233, 0.9112], ["O", "4e", 0.4621, 0.0665, 0.3649]], "relaxed_in": "r²SCAN", "starting_structure": "a guess, made by putting other elements into another crystal's structure, and relaxing or resizing it with learned potentials"}, "ground_state": {"method": "r²SCAN", "program": "our DFT code", "energy_above_hull_meV_per_atom": 0, "magnetic_order": "none"}, "notes_on_the_results": {"notes": ["As the Fermi level rises through the gap, the defect's charge goes from +1 to 0, then −1. (+1/0) lies 0.42 eV above the valence-band top and 5.83 eV below the conduction-band bottom. (0/−1) lies 1.33 eV above the valence-band top and 4.92 eV below the conduction-band bottom.", "Counting from the valence-band top, the study from r²SCAN's energies, in the same gap, has (0/−1) at 2.01 eV. That study's energy at a charge of 0 isn't plain r²SCAN's, whose self-interaction tends to spread a carrier. The trapped hole's energy is taken from its orbital, as calculated in the same structure without that carrier.", "At a charge of −1, it has 4 O at 1.60 to 1.67 Å, where As had 4 O at 1.66 to 1.75 Å. At a charge of 0, with one unpaired electron and 72% of the atoms' spin on one O, it has 4 O at 1.58 to 1.67 Å, where As had 4 O at 1.66 to 1.75 Å. At a charge of +1, it has 4 O at 1.55 to 1.68 Å, where As had 4 O at 1.66 to 1.75 Å, and lies 0.5 Å off the site, and one O atom has moved 0.9 Å off its site.", "At a charge of +1, HSE06 leaves a force of 0.9 eV/Å, net of any in the perfect cell, on an atom, so that state might gain up to some tenths of an eV by relaxing. With self-interaction taken out, the study in r²SCAN traps a hole 2.01 eV from the valence-band top, at a charge of 0. Methods can differ by half an eV or more on such a carrier, even on one structure.", "No starting structure put a second hole into the first one's distortion, so a state with two may lie lower than any here, which would deepen its level or add one.", "In the study in r²SCAN, the last hole at a charge of +1 is bound hardly more deeply, if at all, than one that traps itself in the perfect crystal, which gains 0.97 eV with its self-interaction avoided. So it may belong or pass to the host, and that charge may not be stable. HSE06 often makes so wide a gap too narrow, by a few tenths of an eV or, in the widest, by over 2 eV, so levels may lie further from one edge or both than is given, and one just inside the true gap may be missed."]}, "run_times": {"this_property": ["Our DFT code, r²SCAN single point (40 atoms, 24 k-points): 13 s on 16 vCPUs (AMD EPYC).", "Our DFT code, HSE06 single point (40 atoms, 12 k-points): 2.5 min on 32 vCPUs (AMD EPYC).", "Our DFT code, r²SCAN single point with band energies (40 atoms, 40 k-points, bands at 4 k-points): 18 s on 16 vCPUs (AMD EPYC).", "Our DFT code, r²SCAN DFPT Γ-point phonons, permittivity and Born charges with their ground state (40 atoms, 24 k-points, further k-points of its own for the field's response): 3.9 min on 16 vCPUs (AMD EPYC).", "pydefect, finite-size charge corrections, 22 runs: 2 to 3 s each on 4 vCPUs, summing to 53 s.", "Its runs, timed or not, include those on the perfect crystal, and the semilocal search for the defect's structures."]}}